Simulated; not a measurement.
{"formula": "Sr4Cu2O7", "space_group": "P2_1/c", "property": "point defect", "of": {"defect": "Cu vacancy"}, "method": {"name": "r²SCAN supercell at one k-point, searched from several starting structures in PBEsol, corrected for its size, and set against HSE06's band edges", "program": "VASP 6.6.1, with our DFT code for the band edges and the permittivity, our DFT code for the search for higher spins, and pydefect 0.10.1 for the correction"}, "notes": ["Charges from +1 to −3 were calculated, in a supercell of 104 atoms whose images lie 10.9 Å apart. There, at one mean-value k-point, away from Γ, VASP relaxed 47 defect structures with PBEsol, and then, with r²SCAN, the best at each charge that the defect held. A relaxation stops, often at its first step in the second functional, once it is predicted to gain under 4 meV more in the first or 8 meV in the second, and that gain is counted. One that runs out of steps may have up to 50 meV left. The size correction (after Kumagai and Oba) uses a static permittivity of 11.6 to 16.5 by axis.", "The remaining notes are on the crystal's structure and ground state.", "In our tests on oxides and fluorides of Cu or Ag that is beyond divalent, the gap in r²SCAN was typically 45 to 65% narrower than HSE06's, which may itself be too wide."], "caution": "Some of these results are doubtful; see the notes after them.", "values": {"host_band_gap_eV": 2.17, "stable_charges": null, "transition_levels": [{"charges": "+1/0", "above_valence_band_eV": null, "below_conduction_band_eV": null}, {"charges": "0/-1", "above_valence_band_eV": 1.44, "below_conduction_band_eV": 0.74}], "formation_energy_with_fermi_level_at_valence_band_top_eV": {"+1": null, "0": 2.39, "-1": 3.83, "-2": 6.12}, "formation_energy_with_fermi_level_in_mid_gap_eV": 2.39, "growth_for_these_energies": {"chemical_potentials_from_elements_at_0_K_eV": {"Cu": -1.24}, "in_equilibrium_with": ["solid Sr₂CuO₃ from the Materials Project", "solid SrO from the Materials Project"]}, "opposite_growth": {"chemical_potentials_from_elements_at_0_K_eV": {"Cu": -0.94}, "in_equilibrium_with": ["solid SrCu₂O₄ (structure by analogy)", "solid Sr₂CuO₃ from the Materials Project"], "adds_to_formation_energy_eV": 0.3}, "unpaired_electrons": {"+1": 2, "0": 1, "-1": 0}}, "structure": {"cell": {"a": 6.711, "b": 5.449, "c": 10.74, "beta": 113.7}, "sites": [["Sr", "4e", 0.2876, 0.2247, 0.2051], ["Sr", "4e", 0.2876, 0.7339, 0.4397], ["Cu", "4e", 0.0006, 0.2437, 0.3831], ["O", "2a", 0, 0, 0], ["O", "4e", 0.0007, 0.5066, 0.7749], ["O", "4e", 0.3081, 0.7277, 0.1892], ["O", "4e", 0.3092, 0.2361, 0.4646]], "relaxed_in": "r²SCAN", "starting_structure": "a calculated one from the Materials Project"}, "ground_state": {"method": "r²SCAN", "program": "our DFT code", "energy_above_hull_meV_per_atom": 0, "magnetic_order": "none"}, "notes_on_the_results": {"notes": ["Aligned by the mean electrostatic potential, HSE06's valence-band top lies 0.77 eV below r²SCAN's, and its conduction-band bottom 0.35 eV above r²SCAN's, whose gap is 1.05 eV with the supercell's settings. Unless it is said below, a deep level stays put while those edges move, so its depth changes by that edge's shift.", "At a charge of −1, one O atom nearby moves 1.2 Å, and then has 1 O at 1.48 Å. At a charge of 0, with one unpaired electron and 72% of the atoms' spin on two O, one O atom nearby moves 1.1 Å, and then has 1 O at 1.42 Å. At a charge of +1, with two unpaired electrons and 83% of the atoms' spin on four O, one O atom nearby moves 1.1 Å, and then has 1 O at 1.38 Å.", "At a charge of −3 it or the atoms near it can rearrange, but the best such structure that was found seems to miss being stable by 0.39 eV (which isn't settled) where it comes nearest: its 5 nearest O (at first 1.79 to 2.17 Å away) move by up to 0.4 Å outwards.", "By these energies the crystal can't form from O₂ at 1000 K and 1 bar (−1.10 eV for O), so the growth that needs the least of that gas is taken, whether or not it is the best.", "Where a closed shell's last filled and first empty orbitals lay close in energy and were at least partly localised, our DFT code relaxed it in r²SCAN both without spin and as a triplet. For the charge of −1, where they lay 0.58 eV apart, the triplet puts an electron into the conduction band, and so isn't counted as a state of the defect; its total energy is 0.56 eV higher than the closed shell's. For the charge of −3, where they lay 0.07 eV apart, the triplet puts an electron into the conduction band, and so isn't counted as a state of the defect; its total energy is 0.27 eV lower than the closed shell's. With the true, wider gap the defect might hold such a triplet, so the spin at −3 is unsure in r²SCAN. No state with opposed spins and no net moment was sought.", "For the charge of −3 the higher spin is passed over only for how its spread carriers are counted. With the true, wider gap the defect might hold them otherwise than in r²SCAN, and that spin might then be the lower. So the energy at a charge of −3 turns on that, and isn't settled.", "The following capture's numbers are only for information, and aren't settled, since the energy of one of its two charges isn't. At a charge of +1 the defect can capture an electron from the conduction-band bottom, which frees 1.21 eV. The atoms then move, by 2.0 amu^½ Å in mass-weighted distance, and give 0.39 eV to phonons, so the emission peaks at 0.82 eV. Of that relaxation, 0.13 eV is the correction for the cell's size, mostly for the ions' polarisation beyond it. The motion and its forces are only those within the cell. By the forces that set off that motion, the phonons' mean energy is 44 meV. That makes the band 0.31 eV wide at half its height in the cold, and 0.37 eV at 300 K. The classical barrier to capture and the Huang–Rhys factor are too sensitive to the small forces that were left on the initial structure to be given. Any error in HSE06's gap passes into these energies. Stiff modes rule the phonons' mean energy, so a Huang–Rhys factor made from it would be a lower bound. In our tests in GaN, this method's emission peaks were 0.15 to 0.9 eV too low.", "At a charge of −1 or above, the vacancy's holes can bond the anions around it in many ways. So further starting structures brought those anions together, or moved one towards the empty site. The most promising new structures, if any, were also relaxed in r²SCAN, and count where it finds them clearly lower. A still lower one isn't ruled out. Not every starting structure settled in the search for a distortion that traps a hole at a charge of −1, so a lower state at a charge of 0 may have been missed.", "This method gives each carrier all of its band edge's move from r²SCAN to HSE06, or none of it, though a carrier may really take a part. Carriers that several atoms near the defect share are given none, which may leave the calculated state too low at a charge of +1 and 0. So the energy at a charge of +1 turns on that, and isn't settled. That leaves the list of stable charges and the level (+1/0) unsettled.", "These further numbers aren't settled. At a charge of 0 the search for a trapped hole found one that is bound by 1.02 eV, but its level reached the gap's other edge, where this method can't follow it. The distortion that traps the hole costs 0.24 eV, so that its light would peak at 0.91 eV.", "These numbers aren't settled, and are only for information. The charges that came out stable are +1, 0 and −1. With the Fermi level at the valence-band top, the formation energy came out at 1.42 eV at a charge of +1 and 8.57 eV at −3. Counted from the valence-band top, the runs put the level (+1/0) at 0.96 eV.", "Each charge's spin was chosen at a k-point that splits degenerate levels, and in PBEsol unless another came close there or a triplet was run as above, so a higher one may be the true one. Only the nearest neighbours are listed, so longer bonds may be left out."], "on_the_method": {"known_error": "This sort of defect wasn't checked systematically, but donors' levels deeper than 0.1 eV were 0.4 eV from measured ones on average, and anion vacancies' 0.6 eV; formation energies were 0.5 eV off for Schottky and Frenkel pairs, nearly all in halides, and a like calculation of neutral oxygen vacancies was 0.8 eV off."}}, "run_times": {"this_property": ["Our DFT code, r²SCAN single point (26 atoms, 36 k-points): 17 s on 4 vCPUs (AMD EPYC).", "Our DFT code, HSE06 single point with band energies (26 atoms, 50 k-points, bands at 5 k-points): 6.5 min on 16 vCPUs (AMD EPYC).", "Our DFT code, r²SCAN single point with band energies (26 atoms, 64 k-points, bands at 4 k-points): 11 s on 16 vCPUs (Intel Xeon).", "Our DFT code, r²SCAN DFPT Γ-point phonons, permittivity and Born charges with their ground state (26 atoms, 72 k-points, further k-points of its own for the field's response): 2.9 min on 16 vCPUs (AMD EPYC).", "pydefect, finite-size charge corrections, 58 runs: 2 to 6 s each on 4 vCPUs, summing to 2.3 min.", "Our DFT code, r²SCAN relaxation of a supercell's atoms, to compare its spins, 4 runs (103 atoms, 1 k-point): from 2.0 min (2 steps) to 11 min (spin-polarised, 4 steps) on 4 vCPUs (Intel Xeon), summing to 26 min.", "Its runs, timed or not, include those on the perfect crystal, and any on an element, but not those behind its hull of competing phases."]}}